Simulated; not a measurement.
{"formula": "Cu3InCr8S16", "space_group": "R3m", "property": "magnetic moments under pressure", "method": {"name": "r²SCAN, from cells of slightly less and more volume with the shape and atoms relaxed, at 0 K", "program": "dft", "known_error": "In our tests of r²SCAN on three strongly magnetic metals, the net moment's fall with pressure was within 12% of the measured one in two of them, but three times too small in YFe₂, and in 29 crystals whose d ln m/d ln V was 1 or more, another meta-GGA found no magnetic order in half, and typically differed by a factor of two in the rest."}, "notes": ["The remaining notes are on the crystal's structure and ground state.", "Without a U, r²SCAN can turn an insulating sulfide or selenide with moments into a metal, as r²SCAN did GaV₄S₈ in our tests, though most such metals had no gap in HSE06 either.", "r²SCAN can give a metal moments that are too large, or that the real one lacks, and can choose the wrong order."], "structure": {"cell": {"a": 7.056, "c": 34.474}, "sites": [["Cu", "3a", 0, 0, 0], ["Cu", "3a", 0, 0, 0.1246], ["Cu", "3a", 0, 0, 0.5004], ["In", "3a", 0, 0, 0.6254], ["Cr", "3a", 0, 0, 0.3149], ["Cr", "3a", 0, 0, 0.8112], ["Cr", "9b", 0.1635, 0.8365, 0.3978], ["Cr", "9b", 0.1636, 0.8364, 0.8929], ["S", "3a", 0, 0, 0.1902], ["S", "3a", 0, 0, 0.4347], ["S", "3a", 0, 0, 0.696], ["S", "3a", 0, 0, 0.9324], ["S", "9b", 0.1472, 0.8528, 0.2677], ["S", "9b", 0.1574, 0.8426, 0.7697], ["S", "9b", 0.1773, 0.8227, 0.0228], ["S", "9b", 0.1771, 0.8229, 0.5209]], "relaxed_in": "r²SCAN", "starting_structure": "a guess, made by putting other elements into another crystal's structure, and relaxing or resizing it with learned potentials"}, "values": {"log_moment_slope_with_log_volume": 0.54, "hydrostatic_bulk_modulus_GPa": 94.7}, "ground_state": {"method": "r²SCAN", "program": "dft", "energy_above_hull_meV_per_atom": 5, "magnetic_order": "ferromagnetic"}, "notes_on_the_results": {"notes": ["With 2% less and more volume (steps of 0.02 in ln V), and the shape and atoms relaxed, in the same magnetic order, the pressure changes by +1.98 and −1.81 GPa, which is a bulk modulus of 94.7 GPa. Each 1% of volume changes a by 0.33% and c by 0.34%.", "The integral of the spin density's size, which is 1.00 μB per atom, changes by −1.09% when squeezed and by +1.09% when stretched, so d ln m/d ln V is 0.54. The net moment doesn't change.", "The remaining notes are on the crystal's structure and ground state.", "The ground state's Fermi level lies about 0.3 eV below a gap of about 0.3 eV, with 2 holes between them for every 28 atoms."]}, "run_times": {"this_property": ["r²SCAN relaxation in a fixed cell, 5 runs (28 atoms, 196 k-points, spin-polarised): from 91 s (3 steps) to 3.0 min (4 steps) on 16 vCPUs (AMD EPYC), summing to 9.8 min."]}}